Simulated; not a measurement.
{"molecule": "Hf(OtBu)4", "what": "How tetrakis(tert-butoxo)hafnium ionises, takes up an electron and breaks into ions, in the gas", "formula": "C16H36HfO4", "ligands": {"OtBu": "tert-butoxo"}, "about": "Each species is calculated as one molecule in vacuum, in its lowest form found. Molecules are chosen to fill series, and some have never been made.", "series": ["The ions of M(OtBu)4, in the gas", "The ions of HfX4, in the gas", "The ions of HfCl₄₋ₙ(OtBu)ₙ, in the gas", "The ions of Hf(OtBu)ₙ, in the gas", "Ions by the loss of OtBu from M(OtBu)4, in the gas", "Ions by the loss of X from HfX4, in the gas", "Ions by the loss of OtBu from Hf(OtBu)ₙ, in the gas"], "method": {"program": "PySCF 2.15.1, with density fitting. Our own code converges most of its orbitals, by direct minimisation, moves the atoms, and does some of its sums in a faster order.", "structures": "Relaxed in ωB97X-D3(BJ) and def2-TZVP (def2-SVP on C and H past 12 atoms), with core potentials beyond Kr, and with diffuse s and p functions for an anion. Differences of its forces gave the harmonic vibrations. Hirshfeld's charges and spins rest on spherical, spin-restricted Hartree–Fock atoms in their ground configurations, with fractional fillings.", "search": "A neutral's shapes, conformers and spins were searched with the learned potential OrbMol-v2, and then with DFT. Each ion was relaxed in its likely spins, first in def2-SVP, from the neutral's structure, from forms that the potential proposed and, with up to 8 atoms, from stretched and bent ones. It's the lowest form that any start reached, even if its bonds changed. Other isomers weren't searched for, and may lie lower.", "energies": "Differences of single points on those structures, with all electrons and scalar relativity (X2C), in x2c-TZVPPall with diffuse s, p and d functions (on H, x2c-TZVPall with a diffuse s). Each electronic state is the lowest found in ωB97X-D3(BJ), and the other methods start from it. Open shells are unrestricted, and so is a singlet where that was found to lower it. The main method is ωB97M-V, whose VV10 term is added after convergence, and B2GP-PLYP is a double hybrid. Each species has the spin that is lowest in ωB97M-V, unless all three other functionals put another lower. PBE0, and r²SCAN more so, tend to spread a hole or an extra electron too widely, which makes such ions too stable. An anion counts only if it holds its electron, in ωB97M-V and at its own structure, since the energy of one that doesn't depends on the basis.", "shared_terms": "Every method's value includes the same spin–orbit shift, from two-component X2C with Boettger's screening, in a split-valence basis, with 30% exact and 70% non-collinear Slater exchange, whose spin part is scaled where a transition metal's spin would otherwise change. In tests that scaling itself lowered a state by up to 0.14 eV (2% of an ionisation energy), and which states had it isn't recorded. The shift can also miss much of a degenerate level's lowering, which matters most in small radicals of heavy metals. Adiabatic values and thresholds are for 0 K, with the same unscaled zero-point energies. Vertical ones have none. An affinity is positive where the anion lies below the neutral.", "neutrals_whose_search_was_refined_in_PBE0-D3(BJ)_in_dft": ["Hf(OtBu)4", "Hf(OtBu)3", "OtBu"]}, "checks_against_measurements": ["On 24 measured vertical ionisation energies of transition metals' compounds (d⁰ and d¹⁰ halides and oxides, metallocenes and two carbonyls), ωB97M-V is off by a mean of 0.22 eV (2.3%), which passes the limit of 5% that was set beforehand, as do its trends. It had no case like this one, so this counts as unchecked.", "On 23 measured adiabatic ionisation energies of transition metals' compounds (small oxides, carbonyls, Cp compounds and three monofluorides), ωB97M-V is off by a mean of 0.22 eV (2.9%), which passes the limit of 5% that was set beforehand, as do its trends. It had no case like this one, so this counts as unchecked.", "On 36 measured adiabatic electron affinities of transition metals' compounds (mostly oxides and carbonyls, with only two halides), ωB97M-V is off by a mean of 0.20 eV (9.8%), which passes the limit of 12% that was set beforehand, as do its trends. It had no case like this one, so this counts as unchecked.", "On 14 measured vertical detachment energies (two thirds of them of metal halides' closed-shell anions), ωB97M-V is off by a mean of 0.13 eV (2.7%), but that is too few to judge. It gave no value for 1 more. Its mean signed error is -2.0%, and its largest is 0.22 eV. Its differences between related molecules are 17% off, and 5 of the 5 that are clearly not zero have the right sign. The other methods' mean errors are PBE0-D3(BJ) 11.1% on 14, r²SCAN-D4 15.0% on 14, B2GP-PLYP-D3(BJ) 5.4% on 14, CCSD(T) 1.2% on 14.", "On 16 measured thresholds of dissociative ionisation (of halomethanes, three hydrides and three carbonyls), ωB97M-V is off by a mean of 0.25 eV (2.1%), which passes the limit of 3% that was set beforehand, as do its trends. It had no case like this one, so this counts as unchecked.", "Vertical affinities and the other thresholds have no check of their own."], "check_of_the_search": "120 of these molecules, of up to 25 atoms, were drawn at random and calculated again from other starts, with twice the search. Of 63 main-group ones, 59 kept their ionisation energies and adiabatic affinity within 0.05 eV (about 0.5% of an ionisation energy), and in 1 a value changed by over 0.2 eV or only one search found the ion. Of 57 with a transition metal, 54 kept their ionisation energies and adiabatic affinity within 0.05 eV (about 0.5% of an ionisation energy), and in none a value changed by over 0.2 eV or only one search found the ion.", "check_in_a_second_code": "Psi4 1.11 repeated ωB97M-V's single points for 56 small molecules drawn at random, from its own first guess and with no search for the electronic state. Of 99 adiabatic ionisation energies and affinities, 88 agree within 0.02 eV (about 0.2% of an ionisation energy, or 1% of an affinity), and 9 differ by over 0.1 eV. In 8 of those Psi4's total energies are the higher, as they would be if it stopped in a higher state. The median difference is 0.3 meV. ", "ionisation": {"vertical_ionisation_energy": {"eV": {"ωB97M-V": 9.24, "PBE0-D3(BJ)": 8.61, "r²SCAN-D4": 8.11, "B2GP-PLYP-D3(BJ)": 9.01}, "agreement": "They agree on its sign, and span 1.13 eV (12% of ωB97M-V's).", "of_which_eV": {"spin–orbit": 0.0}}, "adiabatic_ionisation_energy": {"eV": {"ωB97M-V": 8.55, "PBE0-D3(BJ)": 8.34, "r²SCAN-D4": 8.17, "B2GP-PLYP-D3(BJ)": 8.59}, "agreement": "They agree on its sign, and span 0.42 eV (5% of ωB97M-V's).", "of_which_eV": {"zero-point": -0.02, "spin–orbit": 0.0}}, "the_ion's_relaxation_from_the_neutral's_structure_in_ωB97M-V_eV": -0.68, "the_orbital_that_is_emptied_in_ωB97M-V": {"percent_on": {"O 2p": 73, "C 2p": 19}, "rms_radius_Å": 2.5, "without_that_electron_it_is_a": "doublet"}}, "attachment": {"adiabatic_electron_affinity": {"eV": {"ωB97M-V": -0.6, "PBE0-D3(BJ)": -0.65, "r²SCAN-D4": -0.52, "B2GP-PLYP-D3(BJ)": -0.7}, "agreement": "They agree on its sign, and span 0.18 eV (30% of ωB97M-V's).", "of_which_eV": {"zero-point": 0.07, "spin–orbit": -0.07}}, "anion's_vertical_detachment_energy": {"eV": {"ωB97M-V": 1.52, "PBE0-D3(BJ)": 1.55, "r²SCAN-D4": 1.64, "B2GP-PLYP-D3(BJ)": 1.45}, "agreement": "They agree on its sign, and span 0.19 eV (12% of ωB97M-V's).", "of_which_eV": {"spin–orbit": 0.0}}, "the_extra_electron's_orbital_in_the_relaxed_anion_in_ωB97M-V": {"percent_on": {"Hf 5d": 57, "Hf 6s": 33, "beyond the free atoms' filled and partly filled shells": 4}, "rms_radius_Å": 1.9, "without_that_electron_it_is_a": "singlet"}, "notes": ["At the neutral's structure, Hf(OtBu)4⁻ isn't bound in these calculations, so no vertical affinity is given.", "In ωB97M-V the anion lies above the neutral and a free electron, so it's at best metastable."]}, "breaking": {"a_threshold_is": "The least energy that an electron has to bring, for two parts at rest in their lowest forms. An ion can appear later than that, since no barrier or rate of breaking is calculated, and attachment happens only at the molecule's resonances, which aren't calculated either. A negative threshold means that the step gives out energy. To break a bond into neutrals or an ion pair, an electron usually has to excite the molecule first, which can take several eV more than the energy given. Only the breaks that are listed were calculated, and another, such as one within a ligand or the loss of H2 or HX, may need less.", "breaks": [{"parts": [{"species": "Hf(OtBu)3", "name": "tris(tert-butoxo)hafnium", "spins": {"Hf(OtBu)3": "doublet", "Hf(OtBu)3⁺": "singlet", "Hf(OtBu)3⁻": "singlet"}, "in_ωB97M-V_eV": {"adiabatic ionisation energy": 5.59, "adiabatic electron affinity": 0.38}}, {"species": "OtBu", "name": "tert-butoxyl radical", "spins": {"OtBu": "doublet", "OtBu⁺": "singlet", "OtBu⁻": "singlet"}, "in_ωB97M-V_eV": {"adiabatic ionisation energy, to OtBu⁺ (rearranged)": 5.83, "adiabatic electron affinity": 1.78}, "notes": ["OtBu⁺ has 1 stretched or broken C–C bond (2.40 Å) and 1 new C–O contact at a bonding distance (1.47 Å).", "In the search's def2-SVP, the lowest form with the neutral's bonds is a triplet 3.6 eV higher, which may not be a minimum."]}], "thresholds": [{"bond dissociation energy at 0 K": "Hf(OtBu)4 → Hf(OtBu)3 + OtBu", "eV": {"ωB97M-V": 5.29, "PBE0-D3(BJ)": 5.07, "r²SCAN-D4": 5.01, "B2GP-PLYP-D3(BJ)": 5.38}, "agreement": "They agree on its sign, and span 0.37 eV (7% of ωB97M-V's).", "of_which_eV": {"zero-point": -0.09, "spin–orbit": 0.05}}, {"dissociative ionisation": "e⁻ + Hf(OtBu)4 → Hf(OtBu)3⁺ + OtBu + 2 e⁻", "eV": {"ωB97M-V": 10.89, "PBE0-D3(BJ)": 10.66, "r²SCAN-D4": 10.63, "B2GP-PLYP-D3(BJ)": 10.92}, "agreement": "They agree on its sign, and span 0.29 eV (3% of ωB97M-V's).", "of_which_eV": {"zero-point": -0.04, "spin–orbit": 0.01}, "dissociation_energy_of_Hf(OtBu)4⁺_into_these_in_ωB97M-V_eV": 2.34}, {"dissociative ionisation": "e⁻ + Hf(OtBu)4 → Hf(OtBu)3 + OtBu⁺ (rearranged) + 2 e⁻", "eV": {"ωB97M-V": 11.12, "PBE0-D3(BJ)": 10.98, "r²SCAN-D4": 10.94, "B2GP-PLYP-D3(BJ)": 11.19}, "agreement": "They agree on its sign, and span 0.25 eV (2% of ωB97M-V's).", "of_which_eV": {"zero-point": -0.05, "spin–orbit": 0.05}, "dissociation_energy_of_Hf(OtBu)4⁺_into_these_in_ωB97M-V_eV": 2.57}, {"dissociative attachment": "e⁻ + Hf(OtBu)4 → Hf(OtBu)3⁻ + OtBu", "eV": {"ωB97M-V": 4.91, "PBE0-D3(BJ)": 4.77, "r²SCAN-D4": 4.74, "B2GP-PLYP-D3(BJ)": 4.99}, "agreement": "They agree on its sign, and span 0.25 eV (5% of ωB97M-V's).", "of_which_eV": {"zero-point": -0.15, "spin–orbit": 0.06}, "dissociation_energy_of_Hf(OtBu)4⁻_into_these_in_ωB97M-V_eV": 4.31}, {"dissociative attachment": "e⁻ + Hf(OtBu)4 → Hf(OtBu)3 + OtBu⁻", "eV": {"ωB97M-V": 3.52, "PBE0-D3(BJ)": 3.41, "r²SCAN-D4": 3.3, "B2GP-PLYP-D3(BJ)": 3.55}, "agreement": "They agree on its sign, and span 0.25 eV (7% of ωB97M-V's).", "of_which_eV": {"zero-point": -0.14, "spin–orbit": 0.05}, "dissociation_energy_of_Hf(OtBu)4⁻_into_these_in_ωB97M-V_eV": 2.92}, {"ion pair": "e⁻ + Hf(OtBu)4 → Hf(OtBu)3⁺ + OtBu⁻ + e⁻", "eV": {"ωB97M-V": 9.11, "PBE0-D3(BJ)": 9.0, "r²SCAN-D4": 8.92, "B2GP-PLYP-D3(BJ)": 9.09}, "agreement": "They agree on its sign, and span 0.19 eV (2% of ωB97M-V's).", "of_which_eV": {"zero-point": -0.09, "spin–orbit": 0.01}}]}], "notes": ["In ωB97M-V the lowest dissociative ionisation here is e⁻ + Hf(OtBu)4 → Hf(OtBu)3⁺ + OtBu + 2 e⁻, at 10.89 eV. It's the lowest in the other methods too.", "In ωB97M-V the lowest dissociative attachment here is e⁻ + Hf(OtBu)4 → Hf(OtBu)3 + OtBu⁻, at 3.52 eV. It's the lowest in the other methods too."]}, "structures": [{"species": "Hf(OtBu)4", "spin": "singlet", "in_ωB97X-D3(BJ)": {"parts": [{"part": "Hf", "count": 1, "Hirshfeld_charge_e": 0.82}, {"part": "OtBu", "count": 2, "distances_Å": {"Hf–O": 1.928}, "Hirshfeld_charge_e": -0.2}, {"part": "OtBu", "count": 2, "distances_Å": {"Hf–O": 1.944}, "Hirshfeld_charge_e": -0.21}], "angles_degrees": {"O–Hf–O": [108, 109, 110]}, "zero_point_energy_eV": 13.721, "atoms_Å": "Hf 0.000 0.000 0.000; C 1.262 -3.836 0.367; C 2.038 -2.634 -0.180; C 2.480 -2.886 -1.624; C 3.245 -2.320 0.708; O 1.181 -1.514 -0.171; H 0.923 -3.633 1.394; H 0.375 -4.030 -0.257; H 1.888 -4.743 0.377; H 3.017 -2.007 -2.015; H 1.601 -3.065 -2.263; H 3.147 -3.760 -1.690; H 2.913 -2.111 1.738; H 3.774 -1.432 0.329; H 3.951 -3.165 0.734; C -3.723 -1.128 1.855; C -2.268 -0.808 2.207; C -1.588 -2.024 2.846; C -2.190 0.404 3.140; O -1.586 -0.494 1.010; H -4.191 -0.261 1.363; H -3.766 -1.982 1.162; H -4.305 -1.377 2.757; H -2.091 -2.321 3.780; H -0.536 -1.791 3.079; H -1.606 -2.877 2.150; H -1.138 0.650 3.357; H -2.709 0.211 4.092; H -2.654 1.280 2.660; C 3.259 1.718 1.445; C 1.851 2.317 1.508; C 1.777 3.615 0.699; C 1.431 2.560 2.961; O 0.950 1.391 0.939; H 3.291 0.765 1.996; H 4.004 2.402 1.881; H 3.539 1.519 0.398; H 0.753 4.019 0.723; H 2.048 3.424 -0.351; H 2.463 4.376 1.105; H 2.099 3.285 3.452; H 1.464 1.616 3.528; H 0.402 2.950 2.997; C 0.273 -0.152 -3.880; C -0.319 1.027 -3.100; C -1.672 1.439 -3.687; C 0.652 2.212 -3.096; O -0.527 0.617 -1.764; H 1.228 -0.464 -3.429; H 0.454 0.116 -4.933; H -0.417 -1.009 -3.850; H -2.373 0.592 -3.651; H -1.568 1.766 -4.734; H -2.101 2.267 -3.102; H 1.618 1.910 -2.658; H 0.836 2.584 -4.117; H 0.242 3.035 -2.491"}}, {"species": "Hf(OtBu)4⁺", "spin": "doublet", "⟨S²⟩_in_ωB97M-V": 0.76, "starts_relaxed": {"by the learned potential": 37, "by DFT": 4}, "in_ωB97X-D3(BJ)": {"parts": [{"part": "Hf", "count": 1, "Hirshfeld_charge_e": 0.86, "Hirshfeld_spin": 0.01}, {"part": "OtBu", "count": 2, "distances_Å": {"Hf–O": 1.902}, "Hirshfeld_charge_e": -0.1, "Hirshfeld_spin": 0.01}, {"part": "OtBu", "count": 1, "distances_Å": {"Hf–O": 2.183}, "Hirshfeld_charge_e": 0.43, "Hirshfeld_spin": 0.96}, {"part": "OtBu", "count": 1, "distances_Å": {"Hf–O": 1.889}, "Hirshfeld_charge_e": -0.09, "Hirshfeld_spin": 0.0}], "angles_degrees": {"O–Hf–O": [104, 105, 109, 112, 113]}, "zero_point_energy_eV": 13.703, "atoms_Å": "Hf 0.000 0.000 0.000; C 3.546 -0.974 -2.082; C 3.009 0.240 -1.326; C 3.902 0.594 -0.138; C 2.821 1.435 -2.258; O 1.718 -0.115 -0.807; H 4.542 -0.761 -2.499; H 2.876 -1.238 -2.916; H 3.639 -1.840 -1.407; H 3.483 1.446 0.419; H 4.912 0.869 -0.479; H 3.991 -0.263 0.548; H 2.409 2.293 -1.704; H 3.782 1.742 -2.698; H 2.131 1.181 -3.077; C 0.391 -3.490 -1.447; C -0.271 -3.199 -0.007; C 0.835 -3.101 1.042; C -1.329 -4.266 0.272; O -0.855 -1.990 -0.272; H 1.142 -2.724 -1.677; H -0.388 -3.532 -2.218; H 0.866 -4.474 -1.320; H 1.323 -4.077 1.171; H 0.404 -2.796 2.007; H 1.607 -2.371 0.747; H -0.856 -5.256 0.334; H -2.092 -4.278 -0.519; H -1.817 -4.049 1.234; C 0.245 -0.364 4.184; C 0.221 0.798 3.192; C -0.987 1.704 3.422; C 1.528 1.588 3.231; O 0.098 0.235 1.877; H 1.106 -1.021 3.986; H -0.681 -0.954 4.107; H 0.329 0.010 5.215; H -0.944 2.163 4.422; H -1.922 1.129 3.346; H -1.010 2.512 2.674; H 2.383 0.930 3.012; H 1.508 2.402 2.488; H 1.682 2.037 4.224; C -1.896 2.371 -2.814; C -1.764 2.470 -1.296; C -0.876 3.646 -0.891; C -3.129 2.545 -0.617; O -1.119 1.270 -0.839; H -2.385 3.270 -3.219; H -2.501 1.494 -3.092; H -0.903 2.277 -3.282; H -0.755 3.678 0.203; H 0.118 3.556 -1.358; H -1.321 4.599 -1.214; H -3.668 3.451 -0.932; H -3.014 2.575 0.478; H -3.741 1.670 -0.884"}}, {"species": "Hf(OtBu)4⁻", "spin": "doublet", "⟨S²⟩_in_ωB97M-V": 0.75, "starts_relaxed": {"by the learned potential": 37, "by DFT": 4}, "in_ωB97X-D3(BJ)": {"parts": [{"part": "Hf", "count": 1, "Hirshfeld_charge_e": 0.56, "Hirshfeld_spin": 0.84}, {"part": "OtBu", "count": 4, "distances_Å": {"Hf–O": 2.026}, "Hirshfeld_charge_e": -0.39, "Hirshfeld_spin": 0.04}], "angles_degrees": {"O–Hf–O": [90, 91, 153, 174]}, "zero_point_energy_eV": 13.651, "atoms_Å": "Hf 0.000 0.000 0.000; C 0.360 -3.695 -0.176; C 1.615 -2.811 -0.251; C 2.100 -2.723 -1.707; C 2.724 -3.402 0.636; O 1.315 -1.527 0.214; H -0.005 -3.736 0.864; H -0.430 -3.256 -0.803; H 0.564 -4.725 -0.519; H 3.001 -2.090 -1.760; H 1.314 -2.256 -2.319; H 2.342 -3.719 -2.119; H 2.377 -3.467 1.680; H 3.610 -2.747 0.612; H 3.021 -4.411 0.301; C -1.871 3.040 1.421; C -2.494 1.641 1.289; C -3.953 1.758 0.818; C -2.441 0.921 2.647; O -1.779 0.907 0.338; H -0.816 2.937 1.715; H -1.910 3.557 0.448; H -2.401 3.656 2.170; H -4.564 2.352 1.520; H -4.400 0.755 0.724; H -3.987 2.240 -0.173; H -2.861 -0.093 2.546; H -3.012 1.464 3.420; H -1.392 0.831 2.967; C 3.224 0.989 1.662; C 1.914 0.990 2.466; C 1.821 2.271 3.313; C 1.869 -0.246 3.379; O 0.825 0.953 1.594; H 3.268 0.079 1.044; H 4.110 1.024 2.320; H 3.247 1.861 0.989; H 0.874 2.279 3.878; H 1.833 3.155 2.655; H 2.659 2.352 4.029; H 2.720 -0.268 4.084; H 1.891 -1.152 2.755; H 0.932 -0.248 3.961; C -2.008 0.633 -3.121; C -1.769 -0.807 -2.638; C -1.379 -1.700 -3.828; C -3.047 -1.346 -1.974; O -0.730 -0.825 -1.707; H -2.264 1.266 -2.258; H -2.823 0.686 -3.865; H -1.086 1.030 -3.576; H -0.452 -1.323 -4.288; H -2.170 -1.727 -4.598; H -1.193 -2.729 -3.479; H -3.286 -0.723 -1.099; H -3.905 -1.342 -2.670; H -2.881 -2.380 -1.628"}}], "run_times": ["ωB97X-D3(BJ) relaxations of a neutral species, with its vibrations, and its single points in four functionals and with spin–orbit coupling, and its ions at that structure, its Hartree–Fock orbitals and its dipole in small fields, in PySCF (57 atoms): 9,656 s on 60 vCPUs (Intel Xeon).", "search over the ions' shapes, conformers and spins, with the learned potential OrbMol-v2, 3 runs (14 to 57 atoms): 132 to 539 s each on 4 vCPUs (AMD EPYC).", "ωB97X-D3(BJ) relaxations of a cation, with its vibrations, and its single points in four functionals and with spin–orbit coupling, in PySCF (57 atoms): 13,087 s on 60 vCPUs (Intel Xeon).", "ωB97X-D3(BJ) relaxations of an anion, with its vibrations, and its single points in four functionals and with spin–orbit coupling, in PySCF (57 atoms): 14,327 s on 60 vCPUs (Intel Xeon).", "ωB97X-D3(BJ) relaxations of a neutral species, with its vibrations, and its single points in four functionals and with spin–orbit coupling, and its ions at that structure, its Hartree–Fock orbitals and its dipole in small fields, in PySCF (43 atoms): 4,896 s on 32 vCPUs (AMD EPYC).", "ωB97X-D3(BJ) relaxations of a cation, with its vibrations, and its single points in four functionals and with spin–orbit coupling, in PySCF (43 atoms): 3,026 s on 32 vCPUs (AMD EPYC).", "ωB97X-D3(BJ) relaxations of an anion, with its vibrations, and its single points in four functionals and with spin–orbit coupling, in PySCF (43 atoms): 6,300 s on 32 vCPUs (Intel Xeon).", "ωB97X-D3(BJ) relaxations of a neutral species, with its vibrations, and its single points in four functionals and with spin–orbit coupling, and its ions at that structure, its Hartree–Fock orbitals and its dipole in small fields, in PySCF (14 atoms): 989 s on 4 vCPUs (AMD EPYC).", "ωB97X-D3(BJ) relaxations of a cation, with its vibrations, and its single points in four functionals and with spin–orbit coupling, in PySCF (14 atoms): 421 s on 4 vCPUs (AMD EPYC).", "ωB97X-D3(BJ) relaxations of an anion, with its vibrations, and its single points in four functionals and with spin–orbit coupling, in PySCF (14 atoms): 438 s on 4 vCPUs (AMD EPYC)."]}